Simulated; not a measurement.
{"formula": "Gd3Au3Bi4", "space_group": "I-43d", "property": "lattice thermal conductivity", "of": {"temperature_K": 600}, "method": {"name": "the phonons' Boltzmann equation with three-phonon, four-phonon and isotope scattering but none by spins, and wave-like tunnelling between branches, on forces from r²SCAN+rVV10", "program": "The DFT code, phono3py 4.13 and FourPhonon 1.3, with our own scripts for the force constants", "known_error": "In our test of r²SCAN near 300 K on 44 crystals that are bonded in three dimensions, it lay typically 13% above single crystals' measured values and 50% above polycrystals', and one in ten was off by a factor of 2. None of those was a metal or a magnet, or held hydrogen."}, "notes": ["The crystal is taken as perfectly ordered, and any mixing of its elements on one kind of site, as in a solid solution, would usually lower the conductivity, and greatly if their masses differ widely.", "The conductivity is a mean over directions, for the perfect lattice as it is at 0 K, whether or not that survives to this temperature.", "The force constants were fitted to the forces in 26 randomly displaced supercells, with Born charges found by perturbation theory with PBEsol, on the crystal as relaxed in that.", "The strongest bonds set the cubic forces' share, which says little of a loosely held atom.", "The carriers' medians are weighted by the heat that each mode carries, and that of the free path needn't be the product of the other two. These medians follow whichever modes still carry the heat, so more scattering can raise them.", "Branches are counted from the lowest at each wavevector.", "The phonons' mesh has 343 wavevectors, and a listed mode's share of the heat is that of all its equivalent wavevectors together. The modes nearest Γ also stand for the longer waves that the mesh misses, so their shares, and those of the lowest frequencies, depend on the mesh.", "Tunnelling between branches is in the conductivity, and is left out of the shares of the heat and of the medians.", "The heat capacity and the diffusivity too are the vibrations' alone.", "Wavevectors q are in the reciprocal axes of the conventional cell.", "The vibrations are calculated without spin–orbit coupling, which can shift them with such heavy atoms.", "The remaining notes are on the crystal's structure and ground state.", "The ground state's band edges weren't searched for again with spin–orbit coupling, so its gap with that may be too wide. The ground state's two gaps alone don't show whether spin–orbit coupling has inverted the bands.", "Without spin–orbit coupling, the gap in r²SCAN+rVV10 of a compound of Pb, Bi or Po can be far wider than the real one, as it is in PbTe and Bi₂Te₃.", "With spin–orbit coupling a gap in r²SCAN+rVV10 is usually too narrow, unless the bands are inverted, so it needn't be nearer the real one than the gap without.", "r²SCAN+rVV10 can choose the wrong magnetic order, or give one to a crystal that really has none."], "structure": {"cell": {"a": 10.1}, "sites": [["Gd", "12a", 0.375, 0, 0.25], ["Au", "12b", 0.875, 0, 0.25], ["Bi", "16c", 0.0901, 0.0901, 0.0901]], "relaxed_in": "r²SCAN+rVV10", "starting_structure": "a calculated one from the Open Quantum Materials Database"}, "values": {"conductivity_W_per_m_K": 0.71, "isotopically_pure_conductivity_W_per_m_K": 0.71, "conductivity_in_100_nm_grains_W_per_m_K": 0.56, "frequency_below_which_heat_is_carried_in_100_nm_grains_cm-1": {"50%": 26, "90%": 73}, "percent_of_heat_by_the_lowest_three_branches_in_100_nm_grains": 77, "lattice_thermal_diffusivity_mm2_per_s": 0.44, "isochoric_heat_capacity_MJ_per_m3_K": 1.6, "heat_carriers": {"median_free_path_nm": 23, "median_speed_km_per_s": 1.6, "median_lifetime_ps": 15, "percent_of_heat_capacity_that_carries_half_the_heat": 0.38}, "frequency_below_which_heat_is_carried_cm-1": {"50%": 22, "90%": 57}, "percent_of_heat_by_frequency_cm-1": {"0 to 20": 35, "20 to 30": 35, "30 to 40": 14, "40 to 50": 4, "50 to 60": 4, "60 to 70": 0, "70 to 80": 2, "80 to 90": 1, "90 to 100": 2, "over 100": 3}, "percent_of_heat_by_branch": {"1": 31, "2": 24, "3": 28, "4": 1, "5": 1, "6": 0, "7 to 60": 15}, "modes_that_carry_the_most_heat": [{"branch": 3, "at": "q = (1/7, 1/7, 0)", "equivalent_wavevectors": 12, "frequency_cm-1": 22, "speed_km_per_s": 3.1, "lifetime_ps": 18, "percent_of_heat": 15.9}, {"branch": 1, "at": "q = (1/7, 1/7, 0)", "equivalent_wavevectors": 12, "frequency_cm-1": 11, "speed_km_per_s": 1.6, "lifetime_ps": 57, "percent_of_heat": 13.5}, {"branch": 2, "at": "q = (1/7, 1/7, 0)", "equivalent_wavevectors": 12, "frequency_cm-1": 12, "speed_km_per_s": 1.8, "lifetime_ps": 34, "percent_of_heat": 9.6}, {"branch": 3, "at": "q = (2/7, 1/7, 1/7)", "equivalent_wavevectors": 24, "frequency_cm-1": 36, "speed_km_per_s": 2.6, "lifetime_ps": 6.4, "percent_of_heat": 5.7}, {"branch": 3, "at": "q = (2/7, 0, 0)", "equivalent_wavevectors": 6, "frequency_cm-1": 30, "speed_km_per_s": 3.0, "lifetime_ps": 16, "percent_of_heat": 5.2}, {"branch": 1, "at": "q = (2/7, 1/7, 1/7)", "equivalent_wavevectors": 24, "frequency_cm-1": 19, "speed_km_per_s": 1.5, "lifetime_ps": 16, "percent_of_heat": 5.0}, {"branch": 2, "at": "q = (2/7, 1/7, 1/7)", "equivalent_wavevectors": 24, "frequency_cm-1": 20, "speed_km_per_s": 1.6, "lifetime_ps": 12, "percent_of_heat": 4.0}, {"branch": 1, "at": "q = (3/7, 2/7, 1/7)", "equivalent_wavevectors": 48, "frequency_cm-1": 27, "speed_km_per_s": 1.3, "lifetime_ps": 7.7, "percent_of_heat": 2.9}], "heat_capacity_weighted_anharmonic_linewidth_percent_of_frequency": 3.6, "cubic_forces_at_classical_thermal_displacements_percent_of_harmonic": 29, "four_phonon_percent_of_heat_carrying_phonons_scattering": 10, "tunnelling_percent_of_conductivity": 21}, "ground_state": {"method": "r²SCAN+rVV10", "program": "dft", "energy_above_hull_meV_per_atom": 0, "magnetic_order": "antiferromagnetic"}, "notes_on_the_results": {"notes": ["The forces are those of the antiferromagnetic state that was calculated, at 0 K. Its spins then have less symmetry than the crystal, so the fit averages the force constants over their domains, and misses the harmonic forces by 1.1%. Heat that the spins carry is left out, and so is their scattering of phonons. That scattering would lower the lattice's part, above all where the spins are disordered. In our test at 300 K, MnF₂, MnO and MnTe, and NiO and Fe₂O₃ with a U, came out at 0.7 to 1.4 times their measured conductivities, but Cr₂O₃ at 3.4 times.", "The conductivity would be 9% higher without four-phonon scattering, and unchanged in the relaxation-time approximation.", "Our own correction for the longest sound waves, which phono3py's mesh samples poorly, gives 16% of the conductivity.", "The grains' walls are taken to scatter every phonon. The conductivity in grains includes 0.15 W/(m K) of tunnelling, which was calculated again with the walls' scattering added to the modes' widths.", "Tunnelling isn't calculated again for the mean values without four-phonon scattering and with one isotope of each element, but is held at 0.15 W/(m K).", "By the fitted force constants, the lowest optical mode at Γ is 42 cm⁻¹, with 55% of its kinetic energy on Au, 25% on Bi and 20% on Gd; and the lowest mode of the waves that double the cell, at N, is 33 cm⁻¹, moving the atoms mostly across the wavevector, with 40% of its kinetic energy on Au, 35% on Bi and 24% on Gd. Under 40 cm⁻¹ the fit can be off by tens of cm⁻¹, and can hide a weak instability. A mode can be low because its atoms are heavy, so these shares needn't show which atom is held most loosely.", "A separate calculation of its harmonic spectrum, by frozen waves, found no imaginary mode at its own wavevectors."]}, "run_times": {"this_property": ["Drawing of randomly displaced supercells: 2 s on 4 vCPUs (AMD EPYC).", "r²SCAN+rVV10 single point, 30 runs (spin-polarised): from 3.1 min (120 atoms, 4 k-points) to 17 min (200 atoms, 4 k-points) on 16 vCPUs, summing to 3.4 h.", "PBEsol single point, 3 runs (40 atoms, spin-polarised): from 99 s (3×3×3 k-mesh) to 2.7 min (36 k-points) on 16 vCPUs, summing to 6.2 min.", "PBEsol relaxation (40 atoms, 3×3×3 k-mesh, spin-polarised, 5 steps): 3.8 min on 16 vCPUs (Intel Xeon).", "PBEsol single point with band energies, 4 runs (40 atoms, 36 k-points, spin-polarised): from 1.9 min (bands at 22 k-points) to 9.8 min (bands at 33 k-points) on 16 vCPUs, summing to 25 min.", "PBEsol DFPT permittivity and Born charges with their ground state (40 atoms, 36 k-points, spin-polarised): 4.4 h on 32 vCPUs (Intel Xeon).", "phono3py and FourPhonon, phonon Boltzmann transport with three-phonon scattering and randomly sampled four-phonon processes, after a fit of force constants to given forces (20 atoms, 343 three-phonon q-points): 80 s on 16 vCPUs (AMD EPYC).", "Together these used 204 vCPU-hours."]}}